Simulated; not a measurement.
{"formula": "Na2FeCl4", "space_group": "Pbam", "property": "band gap", "method": {"name": "HSE06, without phonons or spin–orbit coupling", "program": "dft", "known_error": "In our tests on 44 magnetic insulators of 3d metals, HSE06 missed the measured gap, mostly an edge of absorption, by 0.7 eV on average, and was usually too wide."}, "notes": ["HSE06's band edges were sought on its k-mesh, at points where the ground state's bands lie at or near their edges, and where its own levels pointed to a narrower gap. So a place that symmetry doesn't fix is usually taken from those bands, and is only rough.", "Excitations within a partly filled d shell can absorb light far below this gap.", "Coordinates of k are in the reciprocal axes of the conventional cell.", "The remaining notes are on the crystal's structure and ground state.", "r²SCAN+U can choose the wrong magnetic order, or give one to a crystal that really has none."], "values": {"band_gap_eV": 4.07, "gap_type": "indirect, but nearly direct", "valence_top_at": "near k = (0.5, 0.5, 0.3)", "conduction_bottom_at": "zone-boundary point k = (0.5, 0, 0.5)", "least_direct_gap_eV": 4.08, "least_direct_gap_at": "near k = (0.5, 0, 0.4)", "sizes_of_the_largest_moments_within_atomic_spheres_μB": {"Fe": 3.61}}, "structure": {"cell": {"a": 6.878, "b": 11.706, "c": 3.827}, "sites": [["Na", "4g", 0.0847, 0.3215, 0], ["Fe", "2b", 0, 0, 0.5], ["Cl", "4g", 0.2357, 0.0459, 0], ["Cl", "4h", 0.1209, 0.805, 0.5]], "relaxed_in": "r²SCAN+U (U = 2.5 eV on Fe)", "starting_structure": "a calculated one from the Materials Project"}, "ground_state": {"method": "r²SCAN+U", "program": "dft", "energy_above_hull_meV_per_atom": 4, "band_gap_eV": 3.51, "magnetic_order": "antiferromagnetic"}, "run_times": {"this_property": ["HSE06 single point with band energies (14 atoms, 20 k-points, bands at 9 k-points, spin-polarised): 67 s on 16 vCPUs (Intel Xeon)."]}}